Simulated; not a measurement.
{"formula": "YMgZn11", "space_group": "C2/m", "property": "electric field gradients and quadrupole couplings", "method": {"name": "r²SCAN", "program": "dft", "known_error": "In our tests on 74 crystals, 83 quadrupole couplings of various elements lay typically 10% from the measured ones, and within 25% four times in five, though small ones can be far off."}, "notes": ["The gradients are for atoms at rest. Vzz is the tensor's principal value of largest size. A coupling is the size of eQVzz/h, for the isotope's tabulated quadrupole moment Q (Stone, IAEA, INDC(NDS)-0833, 2021). A site's number counts its element's sites in the structure's order."], "caution": "Some of these results are doubtful; see the notes after them.", "values": {"sites": {"Y": {"Vzz_1e21_V_per_m2": 2.01, "asymmetry": 0.38}, "Mg": {"Vzz_1e21_V_per_m2": 0.85, "asymmetry": 0.23, "isotope": "25Mg", "quadrupole_coupling_size_MHz": 4.08, "highest_NQR_line_MHz": 1.21}, "Zn1": {"Vzz_1e21_V_per_m2": 1.32, "asymmetry": 0.93, "Vzz_axis": "along b", "isotope": "67Zn", "quadrupole_coupling_size_MHz": 3.89, "highest_NQR_line_MHz": 1.04}, "Zn2": {"Vzz_1e21_V_per_m2": -2.06, "asymmetry": 0.6, "Vzz_axis": "at 32° to its shortest bond (to Zn)", "isotope": "67Zn", "quadrupole_coupling_size_MHz": 6.08, "highest_NQR_line_MHz": 1.72}, "Zn3": {"Vzz_1e21_V_per_m2": 1.67, "asymmetry": 0.29, "Vzz_axis": "at 84° to its shortest bond (to Zn)", "isotope": "67Zn", "quadrupole_coupling_size_MHz": 4.92, "highest_NQR_line_MHz": 1.45}, "Zn4": {"Vzz_1e21_V_per_m2": 3.68, "asymmetry": 0.92, "Vzz_axis": "at 88° to its shortest bond (to Zn)", "isotope": "67Zn", "quadrupole_coupling_size_MHz": 10.9, "highest_NQR_line_MHz": 2.91}}}, "structure": {"cell": {"a": 5.257, "b": 12.352, "c": 6.777, "beta": 112.39}, "sites": [["Y", "2a", 0, 0, 0], ["Mg", "2c", 0, 0, 0.5], ["Zn", "2d", 0, 0.5, 0.5], ["Zn", "4e", 0.25, 0.25, 0], ["Zn", "8j", 0.1014, 0.39, 0.214], ["Zn", "8j", 0.1856, 0.18, 0.3503]], "relaxed_in": "r²SCAN", "starting_structure": "a calculated one from the Alexandria database"}, "ground_state": {"method": "r²SCAN", "program": "dft", "energy_above_hull_meV_per_atom": 60, "magnetic_order": "none"}, "notes_on_the_results": {"notes": ["At Zn1, a coarser mesh of k-points changes the gradient by 5%.", "At Y and Mg, a coarser mesh of k-points may change the gradient by up to a quarter, or by 0.04 × 10²¹ V/m² where it is small.", "Where the asymmetry is near 1, Vzz's sign and axis say little."]}, "run_times": {"this_property": ["r²SCAN single point with electric field gradients, 2 runs (13 atoms): 16 s (450 k-points) and 27 s (900 k-points) on 16 vCPUs (AMD EPYC)."]}}